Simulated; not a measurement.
{"formula": "InTe", "space_group": "I4/mcm", "property": "surface energy and work function", "of": {"face": "(1 0 0)", "termination": "Te, with 2 In at 1.55 Å beneath it as cut"}, "method": {"name": "r²SCAN+rVV10 on a slab", "program": "dft", "known_error": "In our r²SCAN tests, work functions were 0.2 eV too low on average and up to 0.7 (37 faces of 16 crystals), and five elements' mean surface energies within 21% of measurement; compounds' are untested."}, "notes": ["The surface stress is rough: in our test on one face of a metal, it went from 0.8 to 1.9 N/m with the mesh and the thickness.", "The cut breaks 13.2 In–Te (3.58 Å) bonds per nm², for the two new faces together.", "The slab is bare and stoichiometric. A learned potential (PET-OMat) chose its cut and starting positions, from which r²SCAN+rVV10 relaxed it, with its middle held. A reconstruction may have been missed, and no other thickness was tried.", "The values leave out spin–orbit coupling.", "The remaining notes are on the crystal's structure and ground state.", "A real form can lie above another if it is made at high pressure or temperature. DFT can also misrank two forms, as r²SCAN puts rutile above anatase, and hcp Co above bcc."], "caution": "Some of these results are doubtful; see the notes after them.", "structure": {"cell": {"a": 8.464, "c": 7.159}, "sites": [["In", "4a", 0, 0, 0.25], ["In", "4b", 0, 0.5, 0.25], ["Te", "8h", 0.1827, 0.6827, 0]], "relaxed_in": "r²SCAN+rVV10", "starting_structure": "a calculated one from the Materials Project", "slab": {"atoms": 24, "thickness_A": 12.7, "surface_cell": {"a": 7.16, "b": 8.46, "gamma": 90.0}}}, "values": {"surface_energy_J_per_m2": 0.3, "work_function_eV": null, "tensile_surface_stress_averaged_over_directions_N_per_m": 0.3, "outer_atoms_move_out_from_slab_middle_A": {"Te": -0.02}}, "ground_state": {"method": "r²SCAN+rVV10", "program": "dft", "energy_above_hull_meV_per_atom": 67, "magnetic_order": "none"}, "notes_on_the_results": {"notes": ["The crystal has next to no gap, but the slab has one of 0.46 eV, and its Fermi level is taken at the middle of that. So its levels are unreliable, and aren't given as values.", "The atoms of so soft a crystal can stay where the learned potential left them, with forces under the limit, so the outer atoms' moves are unsure.", "The remaining notes are on the crystal's structure and ground state.", "The crystal lies 67 meV per atom above another structure of this formula, one built by analogy with a form of InSe, in space group R3m.", "The ground state's bands, in r²SCAN+rVV10, touch or overlap only slightly, and that functional can close a real gap."]}, "run_times": {"this_property": ["The learned potential PET-OMat, first guess at the structure, which DFT may not use (8 atoms): 9 s on 4 vCPUs (AMD EPYC).", "The learned potential PET-OMat, screening and relaxations of candidate slabs, 3 runs (at most 112 atoms): from 58 s (1 face) to 4.4 min (12 faces) on 16 vCPUs (AMD EPYC), summing to 6.5 min.", "r²SCAN+rVV10 relaxation in a fixed cell, 4 runs (cell with vacuum): from 42 s (24 atoms, 30 k-points, 4 steps) to 5.2 min (48 atoms, 20 k-points, 11 steps) on 16 vCPUs (AMD EPYC), summing to 8.3 min.", "r²SCAN+rVV10 single point, 8 runs: from 14 s (8 atoms, 704 k-points) to 2.4 min (48 atoms, 35 k-points, cell with vacuum) on 16 vCPUs (AMD EPYC), summing to 5.9 min.", "r²SCAN+rVV10 single point with band energies, 4 runs (cell with vacuum): from 48 s (24 atoms, 56 k-points, bands at 16 k-points) to 3.4 min (48 atoms, 35 k-points, bands at 14 k-points) on 16 vCPUs (AMD EPYC), summing to 6.3 min.", "Together these used 7.2 vCPU-hours.", "These runs were for 4 cuts of its faces together."]}}